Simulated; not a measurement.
{"formula": "SrNb2O4", "space_group": "Pbcm", "property": "vacancy", "of": {"defect": "O vacancy", "site": ["O", "4d", 0.4876, 0.6461, 0.25], "charge": 0}, "method": {"name": "r²SCAN supercell, relaxed in a fixed cell", "program": "dft", "known_error": "In 25 pure metals the vacancy's energy was 0.3 eV from the measured one on average and up to 1.1 eV off, and O's in twelve oxides 0.8 eV and up to 1.9; no alloy or metallic compound was checked, and of magnetic compounds only two oxides, whose O vacancies were 0.3 and 0.9 eV too high."}, "notes": ["It is in a supercell of 112 atoms that repeats every 11.8 Å.", "In the compound the chemical potential of O is at most its element's, and wherever it is lower, the vacancy costs less by as much.", "Only the neutral defect was calculated, though in a crystal with a gap a charged one may cost less.", "An element's sites are numbered in the order in which the structure lists them.", "The remaining notes are on the crystal's structure and ground state.", "The gap in r²SCAN is typically 20 to 30% too narrow, by our tests."], "structure": {"cell": {"a": 5.092, "b": 12.537, "c": 5.879}, "sites": [["Sr", "4d", 0.1987, 0.0036, 0.25], ["Nb", "4c", 0.3454, 0.25, 0], ["Nb", "4d", 0.1572, 0.7472, 0.25], ["O", "4d", 0.4876, 0.6461, 0.25], ["O", "4d", 0.4886, 0.8507, 0.25], ["O", "8e", 0.0093, 0.1445, 0.5044]], "relaxed_in": "r²SCAN", "starting_structure": "a calculated one from the Materials Project"}, "values": {"formation_energy_with_its_atom_put_in_its_element_eV": 5.93, "the_same_with_no_atom_moved_eV": 5.95, "element_as": "O₂ molecules", "change_of_net_moment_muB": 0.0}, "ground_state": {"method": "r²SCAN", "program": "dft", "energy_above_hull_meV_per_atom": 0, "magnetic_order": "none"}, "notes_on_the_results": {"notes": ["Of the sites that DFT relaxed, the cheapest is O1.", "Relaxing moves the nearest atoms: 3 Nb by under 0.01 Å; 1 Sr by 0.01 Å inwards.", "The crystal's gap in r²SCAN is 1.34 eV, and the vacancy leaves no level deep in it, and no free electrons or holes. Its empty levels lie down to about 0.1 eV under the conduction band, and its filled levels lie in the valence band or near it, so any electrons that it frees lie that low, which doesn't rule out a deep donor.", "A learned potential (PET-OMat) gave DFT its first guesses, and found no other low minimum by pushing the atoms around this vacancy. Also relaxed: O2, 0.06 eV higher (its largest move is Sr's 0.03 Å); O3, 0.31 eV higher (its largest move is Sr's 0.05 Å)."]}, "run_times": {"this_property": ["The learned potential PET-OMat, relaxations of a supercell with a vacancy (111 atoms, 3 defect positions): 64 s on 16 vCPUs (Intel Xeon).", "r²SCAN relaxation in a fixed cell, 4 runs (6 k-points, 4 steps): from 38 s to 57 s (both of those: 111 atoms) on 16 vCPUs (AMD EPYC), summing to 3.1 min.", "r²SCAN single point, 12 runs: from 9 s (28 atoms, 108 k-points) to 1.7 min (111 atoms, 3×3×3 k-mesh) on 16 vCPUs (AMD EPYC), summing to 12 min.", "r²SCAN single point (28 atoms, 24 k-points): 17 s on 4 vCPUs (AMD EPYC).", "Together these used 4.4 vCPU-hours.", "Its runs, timed or not, include those on the perfect crystal, but not any shared ones behind its element's energy."]}}